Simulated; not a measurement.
{"formula": "Cs2Ni(NO3)4", "space_group": "P-1", "property": "relaxed structure and formation energy", "method": {"name": "r²SCAN+U (U = 2.4 eV on Ni)", "program": "dft", "known_error": "On oxides and halides with a U in our tests, it missed measured formation enthalpies by 0.03 eV per atom and volumes by 1% on average. Its competing phases and elements may have used any of our builds. Put on one zero, their energies agreed within 0.13 meV per atom in nine of ten, but about one magnetic run in fifty ended in another state."}, "notes": ["A learned potential took the relaxation's first steps, and DFT finished it. No distortion of lower symmetry was looked for, except any that an order of spins or orbitals brings, so the crystal may be unstable against one.", "The hull is built from a list of measured and predicted phases of these elements, in the same method. Most of those were relaxed by a learned potential and then loosely by DFT, which in a few left the potential's cell as it was.", "The energies of the metals with a U, and of O₂, F₂ and Cl₂, each have a shift that is fitted to measured formation enthalpies.", "A label such as Cs1 counts that element's sites, in the structure's order.", "The formation energy is relative to bcc Cs, Ni's fitted energy, N₂ molecules and O₂'s fitted energy.", "Our list of phases has no other structure of this formula, so none was compared.", "In our tests on oxides of divalent Mn or Ni, the gap in r²SCAN with a U was mostly too narrow, by up to 1.8 eV.", "r²SCAN+U can choose the wrong magnetic order, or give one to a crystal that really has none."], "caution": "Some of these results are doubtful; see the notes after them.", "structure": {"cell": {"a": 6.262, "b": 7.762, "c": 13.317, "alpha": 88.46, "beta": 78.64, "gamma": 72.3}, "sites": [["Cs", "2i", 0.159, 0.2208, 0.0966], ["Cs", "2i", 0.3502, 0.2973, 0.4208], ["Ni", "2i", 0.4392, 0.7645, 0.2356], ["N", "2i", 0.0053, 0.8731, 0.3766], ["N", "2i", 0.242, 0.4661, 0.7052], ["N", "2i", 0.3068, 0.6525, 0.0935], ["N", "2i", 0.3157, 0.9609, 0.8102], ["O", "2i", 0.0708, 0.7129, 0.4007], ["O", "2i", 0.0946, 0.5854, 0.6749], ["O", "2i", 0.129, 0.9302, 0.3024], ["O", "2i", 0.1755, 0.0188, 0.5785], ["O", "2i", 0.1809, 0.0669, 0.878], ["O", "2i", 0.2295, 0.4242, 0.7982], ["O", "2i", 0.2452, 0.5998, 0.0221], ["O", "2i", 0.3088, 0.8061, 0.7962], ["O", "2i", 0.3052, 0.5753, 0.1784], ["O", "2i", 0.3803, 0.7904, 0.0871], ["O", "2i", 0.4256, 0.3752, 0.6442], ["O", "2i", 0.476, 0.0086, 0.7505]], "relaxed_in": "r²SCAN+U (U = 2.4 eV on Ni)", "before_relaxation": {"source": "a calculated one from the Materials Project", "space_group": "P-1", "cell": {"a": 6.51, "b": 7.892, "c": 13.516, "alpha": 87.66, "beta": 77.71, "gamma": 71.96}, "sites": [["Cs", "2i", 0.1475, 0.225, 0.0956], ["Cs", "2i", 0.3473, 0.2956, 0.4205], ["Ni", "2i", 0.4399, 0.7672, 0.2367], ["N", "2i", 0.0105, 0.8754, 0.3784], ["N", "2i", 0.2465, 0.4603, 0.7033], ["N", "2i", 0.3095, 0.6564, 0.0964], ["N", "2i", 0.3179, 0.9598, 0.811], ["O", "2i", 0.0743, 0.7169, 0.4054], ["O", "2i", 0.0998, 0.5762, 0.6726], ["O", "2i", 0.1356, 0.9315, 0.3045], ["O", "2i", 0.1706, 0.0167, 0.5799], ["O", "2i", 0.1839, 0.0661, 0.878], ["O", "2i", 0.2344, 0.4207, 0.7969], ["O", "2i", 0.2474, 0.6051, 0.0263], ["O", "2i", 0.307, 0.8079, 0.7954], ["O", "2i", 0.3092, 0.5785, 0.1815], ["O", "2i", 0.3819, 0.7933, 0.0885], ["O", "2i", 0.428, 0.3705, 0.6424], ["O", "2i", 0.4817, 0.0039, 0.7533]]}}, "values": {"formation_energy_eV_per_atom": -0.904, "energy_above_hull_meV_per_atom": 0, "band_gap_eV": 3.53, "gap_is_direct": true, "least_direct_gap_eV": 3.53, "density_g_per_cm3": 3.15, "volume_Å3_per_atom": 15.9, "magnetic_order": "ferromagnetic", "kind_of_order_is_decided_in_this_method": false, "net_moment_μB_per_formula_unit": 2.0, "dimensions_of_bonding": 3, "is_polar": false, "nearest_neighbours_Å": {"N–O": 1.22, "Ni–O": 2.01, "Cs–O": 3.06}, "neighbours": {"Cs1": "13 O at 3.06 to 3.82 Å [2 more O at 4.13 to 4.23 Å]", "Cs2": "9 O at 3.13 to 3.28 Å [3 more O at 3.83 to 3.89 Å]", "Ni": "6 O at 2.01 to 2.12 Å", "N1, N2, N3 and N4": "3 O at 1.22 to 1.29 Å", "O1, O2, O4, O5 and O7": "1 N at 1.22 to 1.24 Å and 2 Cs at 3.14 to 3.49 Å", "O3, O6 and O9": "1 N at 1.27 to 1.29 Å, 1 Ni at 2.02 to 2.12 Å (N–O–Ni 91 to 120°) and 1 Cs at 3.20 to 3.52 Å", "O8": "1 N at 1.24 Å and 3 Cs (1 at 3.06, 1 at 3.20 and 1 at 3.82 Å)", "O10, O11 and O12": "1 N at 1.28 to 1.29 Å, 1 Ni at 2.01 to 2.08 Å (N–O–Ni 92 to 127°) and 2 Cs at 3.13 to 3.42 Å"}, "shortest_distances_of_other_pairs_Å": {"Cs–N": 3.61}, "lowest_mixture_of_other_formulas": [{"formula": "CsNO3", "space_group": "P3_1", "share_of_atoms": 0.526, "formation_energy_eV_per_atom": -1.161}, {"formula": "Ni(NO3)2", "space_group": "Pa-3", "share_of_atoms": 0.474, "formation_energy_eV_per_atom": -0.596, "structure_is_from": "the Materials Project"}], "energy_above_that_mixture_meV_per_atom": -10}, "notes_on_the_results": {"notes": ["The lowest orders that were compared lie within 1 meV per magnetic atom of each other, so in this method the crystal would order only below about 10 K, if at all, unless other pairs of spins couple more strongly.", "Through its 6 O, Ni shares edges with 2 N, and corners with 2 N. Through their 3 O, N1 and N4 each share a corner with 1 Ni. Through their 3 O, N2 and N3 each share an edge with 1 Ni. That count leaves out Cs.", "The relaxed crystal is itself among the listed phases, one from the Materials Project, and the Materials Project or the COD lists a sample in its space group.", "The magnetic order is undecided, since the lowest states are too close to rank with confidence.", "Occupations of the d shells' natural orbitals, out of 1 for each spin, with U = 2.4 eV on Ni: Ni, majority 1.00 × 4, 0.99 and minority 1.00, 0.99 × 2, 0.15, 0.14.", "The band gap is direct, at Γ. Both edges of the gap belong to the majority spin. The conduction bands are as low at a point near k = (0.15, 0.26, −0.02), to within 0.01 eV. Here k is in the reciprocal axes of the conventional cell."]}, "run_times": {"relaxation_and_ground_state": ["The learned potential PET-OMat, first guess at the structure, which DFT may not use (38 atoms): 14 s on 4 vCPUs (AMD EPYC).", "r²SCAN+U single point, 26 runs: from 12 s (38 atoms, 18 k-points, spin-polarised, light settings) to 86 s (38 atoms, 80 k-points, spin-polarised) on 16 vCPUs, summing to 10 min.", "r²SCAN+U relaxation (38 atoms, 18 k-points, spin-polarised, 9 steps): 43 s on 16 vCPUs (AMD EPYC).", "r²SCAN+U single point with band energies, 2 runs (38 atoms, 80 k-points, spin-polarised): 64 s (bands at 22 k-points) and 80 s (bands at 54 k-points) on 16 vCPUs (AMD EPYC).", "Together these used 3.6 vCPU-hours."]}}